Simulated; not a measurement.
{"series": "Exchange of hydroxide, oxide or water for H₄SiO₄, to give Si(IV) with 2 × silicate, at a net charge of q", "what_changes": "the net charge q, by protons", "about": "These values are gathered from the members' own records, and the series may have further members that aren't given here. A pair of members is compared in the methods that have both. The methods disagree on it if two put it in opposite orders, each by more than any stated margin, and it's otherwise too close to tell if one is within that margin. Signs are counted likewise. A percentage is null where the mean size is within the margin. Agreement between methods doesn't show that they're right.", "quantities": [{"quantity": "log₁₀ K of exchange, with 12 outer waters", "methods_and_checks": ["Single points in def2-TZVPD and SMD water, with any CCSD(T) in a local approximation (DLPNO) and near its basis limit, on B3LYP-D4's structures and vibrations of the lowest forms that a learned potential proposed, at 25 °C. Any CCSD(T) has ωB97M-V's outer waters. All methods share their arrangements, which scatter by about 6 kJ/mol a solute, so small differences between members may be chance. We found too few measured constants of this sort to check it. As a rough guide, this is the check of our binding constants. Against 553 binding constants that were measured, or follow from measured constants, ωB97M-V's values with 12 outer waters were 2.5 powers of ten off on average (50% of their mean size), with a mean error of +1.8."], "members": [{"member": "q = 0", "note": "[Si(H₃SiO₄)(OH)₃] + H₄SiO₄ ⇌ [Si(H₃SiO₄)₂(OH)₂] + H₂O. Its record lists a doubt.", "ωB97M-V": 1.0, "PBE0-D3(BJ)": 0.6, "r²SCAN-D4": 0.3, "CCSD(T)": 0.9}, {"member": "q = −1", "note": "[Si(H₂SiO₄)(OH)₃]⁻ + H₄SiO₄ ⇌ [Si(H₂SiO₄)(H₃SiO₄)(OH)₂]⁻ + H₂O.", "ωB97M-V": 3.9, "PBE0-D3(BJ)": 3.7, "r²SCAN-D4": 2.9, "CCSD(T)": 4.1}, {"member": "q = −2", "note": "[SiO(H₂SiO₄)(OH)₂]²⁻ + H₄SiO₄ ⇌ [SiO(H₂SiO₄)(H₃SiO₄)(OH)]²⁻ + H₂O.", "ωB97M-V": 4.9, "PBE0-D3(BJ)": 5.2, "r²SCAN-D4": 4.4, "CCSD(T)": 4.9}], "agreement": {"margin": 0.5, "all methods": {"on_each_member's_sign": {"agree": 2, "disagree": 0, "too_close_to_tell": 1}, "on_each_pair's_order": {"agree": 3, "disagree": 0}}, "PBE0-D3(BJ) against ωB97M-V": {"on_each_member's_sign": {"agree": 3, "disagree": 0}, "on_each_pair's_order": {"agree": 3, "disagree": 0}, "mean_difference": -0.1, "mean_absolute_difference_as_percent_of_the_mean_size": 9.2, "mean_absolute_difference_in_changes_between_members_as_percent_of_their_mean_size": 17.9}, "r²SCAN-D4 against ωB97M-V": {"on_each_member's_sign": {"agree": 2, "disagree": 0, "too_close_to_tell": 1}, "on_each_pair's_order": {"agree": 3, "disagree": 0}, "mean_difference": -0.733, "mean_absolute_difference_as_percent_of_the_mean_size": 22.4, "mean_absolute_difference_in_changes_between_members_as_percent_of_their_mean_size": 12.8}, "CCSD(T) against ωB97M-V": {"on_each_member's_sign": {"agree": 3, "disagree": 0}, "on_each_pair's_order": {"agree": 3, "disagree": 0}, "mean_difference": 0.0333, "mean_absolute_difference_as_percent_of_the_mean_size": 3.1, "mean_absolute_difference_in_changes_between_members_as_percent_of_their_mean_size": 7.7}}}, {"quantity": "log₁₀ K of exchange, with no outer waters", "methods_and_checks": ["Single points in def2-TZVPD and SMD water, with any CCSD(T) in a local approximation (DLPNO) and near its basis limit, on B3LYP-D4's structures and vibrations of the lowest forms that a learned potential proposed, at 25 °C. Each species' form was chosen by ωB97M-V, allowing for outer waters, and so needn't be its lowest without them, or in another method. We found too few measured constants of this sort to check it. As a rough guide, this is the check of our binding constants. Against 553 binding constants that were measured, or follow from measured constants, ωB97M-V's values with no outer waters were 9.3 powers of ten off on average (185% of their mean size), with a mean error of +9.3."], "members": [{"member": "q = 0", "note": "[Si(H₃SiO₄)(OH)₃] + H₄SiO₄ ⇌ [Si(H₃SiO₄)₂(OH)₂] + H₂O. Its record lists a doubt.", "ωB97M-V": 1.1, "PBE0-D3(BJ)": 1.6, "r²SCAN-D4": 1.4, "LC-ωPBE-D3(BJ)": 1.4, "CCSD(T)": 1.0}, {"member": "q = −1", "note": "[Si(H₂SiO₄)(OH)₃]⁻ + H₄SiO₄ ⇌ [Si(H₂SiO₄)(H₃SiO₄)(OH)₂]⁻ + H₂O.", "ωB97M-V": 4.4, "PBE0-D3(BJ)": 5.0, "r²SCAN-D4": 5.0, "LC-ωPBE-D3(BJ)": 5.0, "CCSD(T)": 4.5}, {"member": "q = −2", "note": "[SiO(H₂SiO₄)(OH)₂]²⁻ + H₄SiO₄ ⇌ [SiO(H₂SiO₄)(H₃SiO₄)(OH)]²⁻ + H₂O.", "ωB97M-V": 6.9, "PBE0-D3(BJ)": 7.9, "r²SCAN-D4": 8.1, "LC-ωPBE-D3(BJ)": 7.6, "CCSD(T)": 6.9}], "agreement": {"margin": 0.5, "all methods": {"on_each_member's_sign": {"agree": 3, "disagree": 0}, "on_each_pair's_order": {"agree": 3, "disagree": 0}}, "PBE0-D3(BJ) against ωB97M-V": {"on_each_member's_sign": {"agree": 3, "disagree": 0}, "on_each_pair's_order": {"agree": 3, "disagree": 0}, "mean_difference": 0.7, "mean_absolute_difference_as_percent_of_the_mean_size": 16.9, "mean_absolute_difference_in_changes_between_members_as_percent_of_their_mean_size": 8.6}, "r²SCAN-D4 against ωB97M-V": {"on_each_member's_sign": {"agree": 3, "disagree": 0}, "on_each_pair's_order": {"agree": 3, "disagree": 0}, "mean_difference": 0.7, "mean_absolute_difference_as_percent_of_the_mean_size": 16.9, "mean_absolute_difference_in_changes_between_members_as_percent_of_their_mean_size": 15.5}, "LC-ωPBE-D3(BJ) against ωB97M-V": {"on_each_member's_sign": {"agree": 3, "disagree": 0}, "on_each_pair's_order": {"agree": 3, "disagree": 0}, "mean_difference": 0.533, "mean_absolute_difference_as_percent_of_the_mean_size": 12.9, "mean_absolute_difference_in_changes_between_members_as_percent_of_their_mean_size": 6.9}, "CCSD(T) against ωB97M-V": {"on_each_member's_sign": {"agree": 3, "disagree": 0}, "on_each_pair's_order": {"agree": 3, "disagree": 0}, "mean_difference": 0.0, "mean_absolute_difference_as_percent_of_the_mean_size": 1.6, "mean_absolute_difference_in_changes_between_members_as_percent_of_their_mean_size": 3.4}}}, {"quantity": "the product's shortest bond from the centre to that ligand, in Å", "methods_and_checks": ["B3LYP-D4 in C-PCM water, with no outer waters. Each species' form was chosen by ωB97M-V, allowing for outer waters, and so needn't be its lowest without them, or in another method."], "members": [{"member": "q = 0", "note": "In [Si(H₃SiO₄)₂(OH)₂].", "B3LYP-D4": 1.626}, {"member": "q = −1", "note": "In [Si(H₂SiO₄)(H₃SiO₄)(OH)₂]⁻.", "B3LYP-D4": 1.617}, {"member": "q = −2", "note": "In [SiO(H₂SiO₄)(H₃SiO₄)(OH)]²⁻.", "B3LYP-D4": 1.645}]}]}